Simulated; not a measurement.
{"formula": "Ti4CrTc5", "space_group": "P4/mmm", "property": "magnetic ground state among collinear orders", "method": {"name": "r²SCAN", "program": "dft", "known_error": "On metals of V to Ni other than oxides and halides in our tests, it told rightly whether a magnet has a net moment or is an antiferromagnet in 82 of 96, made strong magnets' net moments 14% too large on average, and gave moments to 13 of 22 that have no magnetic order. Its competing phases and elements may have used any of our builds. Put on one zero, their energies agreed within 0.13 meV per atom in nine of ten, but about one magnetic run in fifty ended in another state."}, "notes": ["The moments are spins alone, and a site's is that within a sphere whose radius is about 0.4 of its atom's shortest bond.", "A label such as Tc2 counts that element's sites, in the structure's order.", "The polarisation is averaged over about 0.1 eV.", "Moments that are too large can reverse the polarisation's sign, as they do in iron.", "r²SCAN puts the magnetic metals Cr, Fe and Co too low in energy beside many of their compounds, so one that has been made can seem unstable, most of all where that element is among its competing phases.", "In our tests r²SCAN made most magnetic metals' net moments too large, a few by over half. A weak moment can be several times too large, and even a large one may not be real."], "caution": "Some of these results are doubtful; see the notes after them.", "values": {"magnetic_order": "ferrimagnetic", "kind_of_order_is_decided_in_this_method": false, "net_moment_μB_per_formula_unit": 0.01, "magnetisation_T": 0.001, "site_moments_μB": {"Cr": -0.25, "Tc2": 0.12}, "spin_polarisation_at_fermi_level_percent": 1, "list_of_orders": [{"order": "spins opposed in all of the Cr–Tc2 pairs at 2.59 Å and all of the Tc2–Tc2 pairs at 12.52 Å (0.5 μB on Cr and 0.2 μB on Tc)", "energy_meV_per_magnetic_atom": -0.3}, {"order": "spins opposed in all of the Cr–Tc2 pairs at 2.59 Å and none of the Tc2–Tc2 pairs at 12.52 Å", "energy_meV_per_magnetic_atom": 0}, {"order": "no moments", "energy_meV_per_magnetic_atom": 2.1}]}, "structure": {"cell": {"a": 3.057, "c": 15.388}, "sites": [["Ti", "2g", 0, 0, 0.198], ["Ti", "2g", 0, 0, 0.3987], ["Cr", "1a", 0, 0, 0], ["Tc", "1d", 0.5, 0.5, 0.5], ["Tc", "2h", 0.5, 0.5, 0.0927], ["Tc", "2h", 0.5, 0.5, 0.2962]], "relaxed_in": "r²SCAN", "starting_structure": "a calculated one from the Open Quantum Materials Database"}, "ground_state": {"method": "r²SCAN", "program": "dft", "energy_above_hull_meV_per_atom": 52}, "notes_on_the_results": {"notes": ["By their coarse meshes of k-points, the list's energies can be several meV off.", "The magnetic order is undecided, since the lowest states are too close to rank with confidence. The values are for one of them. The sites' moments are largely cancelled by an opposed spin that is spread over the other atoms and between them. DFT often gives a metal weak moments that the real one lacks, so this one's may not be real.", "This is the lowest state found from 18 collinear starts. The list's distances and energies, per Cr, are from rougher runs with fewer k-points, on the structure relaxed from parallel spins. With the two compared states relaxed and with the full k-points, none of them lies lower."]}}